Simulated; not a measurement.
{"material": "amorphous Ge₃₅Sb₂₅S₄₀", "nominal_atomic_percent": {"Ge": 35.0, "S": 40.0, "Sb": 25.0}, "how_its_cells_were_made": "A learned potential (a NEP) cooled 6 melts of about 100 atoms (starting temperature 1200 K) at 0.7 K/ps, under 0.3 GPa, and another, PET-MAD, annealed them. VASP, in r²SCAN+rVV10 without spin, then relaxed each glass's atoms and volume at 0 K. The melts were cooled under a load, which was chosen to bring six trial glasses near their measured densities. So fast a quench leaves more disorder than a real glass has, and the composition may really crystallise or unmix.", "cell": "Number 4 of 6. One cell's values scatter about the glass's.", "atoms_in_the_cell": {"Ge": 36, "S": 41, "Sb": 26}, "structure": {"method": "A learned potential's quench, last relaxed in r²SCAN+rVV10 by our DFT code.", "cubic_cell_side_angstrom": 14.046, "positions_angstrom": {"Ge": [[5.35, 5.79, 6.52], [1.85, 3.2, 11.65], [11.32, 11.91, 2.01], [2.35, 10.86, 10.42], [6.43, 5.84, 1.88], [13.01, 6.92, 6.61], [0.68, 4.07, 0.65], [13.49, 8.68, 8.26], [9.81, 1.68, 9.67], [6.81, 6.14, 9.93], [10.88, 10.37, 5.37], [6.83, 0.29, 1.51], [4.24, 12.46, 3.2], [0.9, 13.5, 12.72], [4.49, 5.21, 3.27], [9.9, 4.66, 11.2], [4.12, 8.81, 0.63], [13.97, 3.63, 6.11], [3.76, 3.5, 5.01], [13.87, 1.71, 9.65], [10.16, 7.07, 13.89], [8.44, 4.61, 0.98], [12.43, 4.98, 3.3], [8.79, 12.97, 9.19], [11.11, 2.08, 4.58], [4.8, 8.87, 2.98], [6.19, 0.75, 4.98], [8.38, 2.72, 2.66], [2.09, 1.73, 4.15], [4.51, 12.02, 11.3], [11.24, 6.54, 4.97], [1.41, 7.14, 2.3], [8.8, 6.73, 8.56], [0.38, 12.25, 10.63], [9.81, 10.51, 0.52], [7.64, 9.16, 0.54]], "S": [[6.05, 2.02, 2.74], [3.1, 12.56, 1.33], [7.82, 13.26, 7.22], [8.67, 2.9, 8.22], [14.03, 5.22, 7.7], [3.06, 13.87, 12.05], [1.86, 3.01, 9.51], [8.97, 0.81, 1.49], [8.15, 7.55, 13.02], [3.82, 13.99, 4.8], [13.34, 5.91, 1.38], [11.63, 2.97, 2.57], [10.62, 5.69, 9.35], [8.17, 0.55, 10.75], [5.77, 10.02, 13.65], [11.89, 13.76, 0.74], [0.77, 13.73, 9.03], [0.21, 1.66, 12.28], [9.84, 6.28, 1.9], [3.99, 3.1, 12.34], [5.58, 2.65, 6.07], [10.87, 13.96, 8.83], [11.23, 5.44, 12.85], [11.95, 0.04, 4.77], [3.67, 7.23, 4.07], [11.04, 2.72, 11.17], [1.04, 1.75, 6.31], [0.46, 4.5, 4.13], [4.11, 10.55, 4.36], [11.75, 3.33, 6.29], [6.1, 0.49, 13.49], [5.51, 4.78, 8.69], [11.34, 8.97, 13.82], [4.82, 13.24, 9.33], [3.1, 5.03, 6.48], [9.12, 12.02, 13.04], [5.48, 7.99, 7.41], [0.91, 5.01, 12.59], [6.43, 12.42, 2.59], [3.13, 4.94, 1.35], [8.9, 2.3, 4.83]], "Sb": [[6.56, 2.5, 9.47], [0.39, 8.36, 4.69], [7.29, 4.29, 11.76], [8.65, 6.5, 5.83], [5.21, 8.27, 9.84], [13.81, 11.14, 2.42], [8.48, 9.41, 6.09], [11.15, 13.24, 12.47], [0.82, 11.16, 5.54], [1.51, 8.6, 11.57], [1.5, 9.39, 0.35], [4.67, 6.28, 13.9], [9.55, 9.25, 8.73], [0.67, 13.62, 1.43], [11.83, 8.71, 3.53], [5.97, 11.63, 7.86], [3.82, 1.21, 13.97], [7.58, 10.73, 10.17], [2.81, 10.73, 7.82], [7.33, 8.12, 2.97], [12.63, 11.07, 7.3], [2.84, 6.62, 10.0], [12.8, 8.33, 10.84], [10.0, 12.67, 4.2], [2.03, 8.05, 7.62], [12.05, 11.11, 10.69]]}}, "density": {"method": "The volume that VASP's r²SCAN+rVV10 gave after the learned potential's quench.", "known_error": "It was about 4% under the measured density in 32 chalcogenide glasses and films.", "g_per_cm3": 4.25}, "thermal_conductivity": {"method": "Calculated by the harmonic theory of Allen and Feldman, in r²SCAN+rVV10 without spin, by our plane-wave PAW DFT code. That relaxed the cell's atoms again at its volume, to 0.003 eV/Å, and found its force constants by perturbation theory, at 300 eV and Γ. They were interpolated to 4×4×4 wavevectors, with the long-ranged forces of the Born charges. A mode's diffusivity sums its couplings to the others by the heat flux, and we gave that sum's delta function a Gaussian's standard deviation of 0.48 meV, which is four spacings of the lower half of the modes. The modes have Bose–Einstein statistics, and the structure is frozen at every temperature. Anharmonicity, the long free paths of sound waves, any electrons' heat and a film's interfaces are left out.", "known_error": "It usually reads low, and it failed its check on changes. For about 35 chalcogenide glasses and films at room temperature, it gave a median of about 0.75 of the measured value, and 0.6 to 1.15 for eight in ten. Most bulk selenides read about 0.7, as did Ge₂Sb₂Te₅, the best-measured film, while one laboratory's films and two Te-rich glasses mostly read high. It followed the changes among bulk Ge–Ga–Se glasses, but among like tellurides it did worse than assuming none. Other temperatures are unchecked, and many such glasses soften or crystallise below 600 K.", "at_300_k_w_per_m_k": 0.167, "along_x_y_and_z_at_300_k_w_per_m_k": [0.163, 0.19, 0.149], "by_temperature_w_per_m_k": {"100 K": 0.145, "150 K": 0.157, "200 K": 0.162, "250 K": 0.165, "300 K": 0.167, "400 K": 0.169, "500 K": 0.17, "600 K": 0.17}}, "dielectric_response": {"method": "Perturbation theory in r²SCAN+rVV10 by our DFT code, on one shifted k-point, with the ions' part from the harmonic modes at Γ. One soft mode can dominate that part in a cell.", "known_error": "These weren't checked against measurements, and defect levels in a quenched cell's gap can inflate them. In 99 chalcogenide cells the electronic constant was a median 6% above that of a method in VASP, and the static one 9%. In this cell, the program warned that the k-points may be too few for this response.", "electronic_dielectric_constant": 11.7, "static_dielectric_constant": 20.4, "mean_born_charges_e": {"Ge": 1.88, "S": -2.03, "Sb": 0.6}}, "run_times": ["r²SCAN+rVV10 relaxation, perturbation theory with a field and Allen–Feldman sums in our DFT code (103 atoms): 690 s on 16 vCPUs (AMD EPYC)."]}